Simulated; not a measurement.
{"formula": "C8H9CuF8N4Sb", "space_group": "P4/nmm", "property": "Mössbauer parameters", "of": {"nucleus": "121Sb"}, "method": {"name": "r²SCAN+rVV10", "program": "dft", "known_error": "In our tests its isomer shifts missed 16 measured ones by 0.5 mm/s on average, and its quadrupole couplings missed 83 measured ones of various elements, three of them Sb's, by 10% in the median."}, "notes": ["The parameters are for atoms at rest. Velocities are for the γ ray of 37.13 keV. The coupling is eQVzz, for the ground level's tabulated quadrupole moment Q of −543 mb (Stone, IAEA, INDC(NDS)-0833, 2021).", "The hyperfine field rests on the calculated magnetic order, leaves out its orbital and dipolar parts, and isn't given as a value. At Sb in Pd₂MnSb it was 15% too large (Phys. Rev. C 13, OSTI 7362589).", "The isomer shift is against InSb, from the density at the nucleus by a straight line that is fitted to the measured shifts of 16 sites. In our tests that line put InSb itself at +0.47 mm/s, and not at zero. How well it ranks similar crystals hasn't been tested.", "Spin–orbit coupling is left out, which can move the gradients at and beside Sb. In our tests it moved some heavy elements' by next to nothing, and Bi's in Bi₂Se₃ by over half.", "The gradients are those of the magnetic state, whose order, uneven filling of the orbitals or slight distortion can give a site a gradient or an asymmetry that the structure's symmetry forbids.", "The remaining notes are on the crystal's structure and ground state.", "Without a U, the gap in r²SCAN+rVV10 of a compound with moments on an open d shell can be several times too narrow.", "r²SCAN+rVV10 can choose the wrong magnetic order, or give one to a crystal that really has none."], "structure": {"origin_choice": 2, "cell": {"a": 9.603, "c": 6.79}, "sites": [["Cu", "2a", 0.75, 0.25, 0], ["Sb", "2c", 0.25, 0.25, 0.4369], ["C", "16k", 0.0326, 0.5694, 0.1649], ["N", "8g", 0.1013, 0.8987, 0], ["H", "2b", 0.75, 0.25, 0.5], ["H", "16k", 0.0607, 0.6248, 0.2976], ["F", "2c", 0.25, 0.25, 0.1586], ["F", "2c", 0.25, 0.25, 0.7157], ["F", "4f", 0.75, 0.25, 0.3333], ["F", "8i", 0.25, 0.0523, 0.4391]], "relaxed_in": "r²SCAN+rVV10", "starting_structure": "a measured one from the Crystallography Open Database"}, "values": {"sites": {"Sb": {"isomer_shift_mm_per_s": 9.86, "quadrupole_coupling_mm_per_s": 0.93, "Vzz_1e21_V_per_m2": -2.13, "asymmetry": 0, "Vzz_axis": "along c (towards a neighbouring F)", "contact_hyperfine_field_T": null}}}, "ground_state": {"method": "r²SCAN+rVV10", "program": "dft", "energy_above_hull_meV_per_atom": 200, "magnetic_order": "antiferromagnetic"}, "notes_on_the_results": {"notes": ["At Sb the calculation gives a contact hyperfine field of zero.", "By Löwdin's projections, Sb's valence shell holds 0.88 s and 1.47 p electrons, of which the p orbital along the axis of Vzz holds 0.49 electrons, and the two across it 0.49 each on average. These counts move charge from anions to cations, so they compare only between sites with like neighbours, and to about 0.03 electron. In our tests an imbalance of under 0.2 electron followed the gradient poorly. In a few test crystals an s electron was worth about −19 mm/s of shift, and a p electron +1."]}, "run_times": {"this_property": ["r²SCAN+rVV10 single point with electric field gradients (62 atoms, 72 k-points, spin-polarised): 98 s on 16 vCPUs (AMD EPYC).", "r²SCAN+rVV10 single point (62 atoms, 72 k-points, spin-polarised): 2.1 min on 16 vCPUs (AMD EPYC).", "Together these used 59 vCPU-minutes."]}}